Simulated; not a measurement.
{"formula": "CrF3", "space_group": "Pnma", "property": "band gap", "method": {"name": "HSE06, without phonons or spin–orbit coupling", "program": "dft", "known_error": "In our tests on 44 magnetic insulators of 3d metals, HSE06 missed the measured gap, mostly an edge of absorption, by 0.7 eV on average, and was usually too wide."}, "notes": ["Excitations within a partly filled d shell can absorb light far below this gap.", "The remaining notes are on the crystal's structure and ground state.", "r²SCAN+U can choose the wrong magnetic order, or give one to a crystal that really has none."], "values": {"band_gap_eV": 5.21, "gap_type": "direct", "valence_top_at": "Γ", "conduction_bottom_at": "Γ", "least_direct_gap_eV": 5.21, "sizes_of_the_largest_moments_within_atomic_spheres_μB": {"Cr": 2.42}}, "measured": ["Measured on CrF3 (rhombohedral VF3 type, R-3c): ordered moment 3 μB (for Cr, neutron diffraction).", "Measured on CrF3 (R-3c): ordered moment 3 μB (for Cr, 4.2 K)."], "structure": {"cell": {"a": 5.26, "b": 7.278, "c": 4.994}, "sites": [["Cr", "4a", 0, 0, 0], ["F", "4c", 0.0267, 0.25, 0.1164], ["F", "8d", 0.1935, 0.0574, 0.6871]], "relaxed_in": "r²SCAN+U (U = 1 eV on Cr)", "starting_structure": "a calculated one from the Alexandria database"}, "ground_state": {"method": "r²SCAN+U", "program": "dft", "energy_above_hull_meV_per_atom": 5, "band_gap_eV": 3.45, "magnetic_order": "antiferromagnetic"}, "notes_on_the_results": {"notes": ["The remaining notes are on the crystal's structure and ground state.", "The crystal lies 5 meV per atom above another structure of this formula, a measured one (COD 2102652) in space group R-3c."]}, "run_times": {"this_property": ["HSE06 single point with band energies (16 atoms, 36 k-points, bands at 10 k-points, spin-polarised): 25 s on 16 vCPUs (AMD EPYC)."]}}